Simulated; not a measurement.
{"material": "A free film of wurtzite (P6₃mc) ZnO with (0001) faces, 6 layers of cations thick, in a 2×2 cell, at its crystal's own lattice, with 1 × (NH2⁻ added on the polarisation's positive face and H⁺ added on its negative one) in the cell", "series": ["A free film of a compound in the phase wurtzite (P6₃mc) with (0001) faces, 6 layers of cations thick, in a 2×2 cell, at its crystal's own lattice, with 1 × (NH2⁻ added on the polarisation's positive face and H⁺ added on its negative one) in the cell. What changes is the compound.", "A free film of wurtzite (P6₃mc) ZnO with (0001) faces, 6 layers of cations thick, in a 2×2 cell, at its crystal's own lattice. What changes is what cancels the polarisation's bound charge.", "A free film of wurtzite (P6₃mc) ZnO with (0001) faces, 6 layers of cations thick, in a 2×2 cell, at its crystal's own lattice, with n × (NH2⁻ added on the polarisation's positive face and H⁺ added on its negative one) in the cell. What changes is the number n."], "method": "Plane-wave PAW DFT in VASP 6.6.1, with static nuclei and a 600 eV cutoff, on a neutral periodic film of Zn24O24H3N with 14 Å of vacuum and a dipole correction. It was cut from the crystal's r²SCAN+rVV10 structure (indexed on a cell of 3.231, 3.231 and 5.200 Å at 90.0°, 90.0° and 120.0°), with a face of 6.461 × 6.461 Å at 60.0°. Energies are on a 3×3 k-mesh. There is no vibrational energy, substrate or electrode. The learned potential PET-MAD, with an electrostatic term of ours, relaxed 822 arrangements of a face on 1 cut of the crystal, with the inside held, and then 28 whole films. With its steps, r²SCAN+rVV10 relaxed 2 structures, and this is the lowest that keeps the phase. The others ended +0.13 eV from it. No larger cell was searched, and no other phase unless the film fell into it. Its cations were cut only as they can be in the face's smallest cell. Every atom was free, with no symmetry. The other functionals' values are single points on that structure and on its crystal's. By our own marks, a film keeps its phase if at most a twentieth of its middle layers' bonds break, as few are new, and as vectors they lie within 0.28 Å of the crystal's on average. A bond that moves by over 1.2 Å counts as broken.", "known_errors": ["We have no measured energy for this sort of ending.", "The crystals' ionisation energies in HSE06, one-shot or self-consistent, against 9 from photoemission on oxides and GaN: 7% off on average (our mark is 10%), and 3 are too large in size; the changes between them are 71% off (mark 50%), and 24 of 27 go the right way. This missed our marks.", "A search with twice the effort, from another seed, found a lower form, by over 0.02 J/m², in 3 of 34 films with an ending or moved ions that keep their phase. The largest gain was 0.09 J/m², or 8% of their mean surface energy.", "The records give the forms so found, but a film with no such start may have missed as much.", "With hydrogen on the faces, the levels depend on which of several nearly tied arrangements is lowest. In 33 of our first 94 watered films with several forms, those within 0.1 eV of each other differed by over 0.5 eV in the vacuum's step, and by up to 1.9 eV, or 30% of an ionisation energy.", "In PBEsol, Quantum ESPRESSO's energies for each area differ from VASP's by 1.1% on average, in 82 of our bare films.", "On average over the 27 of our bare ZnO films that had both, one-shot HSE06 differs from self-consistent HSE06 by 0.4% in the energy for each area, +0.32 eV (+5.0%) in the ionisation energy and +0.09 eV (+3.4%) in the gap."], "doubts": ["Some of these results are doubtful; see the notes after them."], "thickness_at_the_crystal's_density_nm": 1.56, "r²SCAN+rVV10_phase": "Of the 48 bonds that its middle has as cut, it has broken 0, and it has made 0 new. As vectors they lie 0.17 Å from the crystal's. The coordination there is 3.8. So it keeps its phase.", "energies": {"about": "The film's energy over that of its crystal and the gases, for the area of its two faces, so it's their mean. The cell takes up 1 NH3, as free molecules at 0 K.", "excess_energy_J_per_m2": {"r²SCAN+rVV10": 1.233, "r²SCAN": 1.103, "PBEsol": 0.968, "LDA": 0.979, "spread_as_percent_of_the_main_value": 21}, "the_compound's_usual_phase": "wurtzite (P6₃mc)", "the_film's_energy_over_that_phase's_crystal_and_the_gases_meV_per_cation": {"r²SCAN+rVV10": 231.9, "r²SCAN": 207.5, "PBEsol": 182.0, "LDA": 184.1}, "energy_of_the_change_from_the_bare_film_eV": {"for": "each pair of charges", "r²SCAN+rVV10": -3.425, "r²SCAN": -3.375, "PBEsol": -3.106, "LDA": -3.087, "methods_agree_on_the_sign": "yes"}}, "r²SCAN+rVV10_stress": {"about": "The film's stress beyond its crystal's, as the mean of its two faces. It's positive where a face would shrink, and x is along the cell's first axis.", "excess_stress_N_per_m": {"xx": -3.32, "yy": -4.08, "xy": 0.0}}, "r²SCAN+rVV10_polarisation": {"the_crystal's_bound_charge_by_formal_charges": "1.92 e on each face of the cell (85 μC/cm²), positive on the top", "opposite_charge_of_the_moved_ions_e": 1, "cations'_mean_shift_against_the_anions_along_x_y_and_the_normal_A": {"in_the_crystal": [0.0, 0.0, 0.624], "in_the_film's_middle": [0.0, 0.001, 0.459]}, "about_that_shift": "The film's is the crystal's, plus the mean change in each middle cation's offset from the centre of the 5 anions that are its nearest in the unstrained crystal.", "that_shift_in_the_middle_along_the_crystal's_as_percent_of_it": 74}, "levels_eV": {"the_top's_vacuum_over_the_bottom's": {"r²SCAN+rVV10": -3.57, "r²SCAN": -3.62, "PBEsol": -3.28, "LDA": -3.36}, "a_triplet's_energy_over_this_state_in_r²SCAN+rVV10": "about 2.0. "}, "r²SCAN+rVV10_structure": {"about": "Coordinations are Hoppe's effective ones, with their weighted bond lengths. An anion's charge is Bader's, with its hydrogens'. A face's anions are those down to 1.2 Å under its outer layer of cations.", "space_group_within_0.05_A": "Cm", "its_cut_leaves_two_like_faces": false, "the_crystal": {"coordination": 4.0, "bond_A": 1.969, "bader_charge_e": 1.27, "anions": ["8 O on 4 cations at 1.97 Å, -1.27 e"]}, "layers_of_cations_from_the_top": {"coordination": [3.5, 3.8, 3.8, 3.8, 3.8, 3.7], "bond_A": [1.961, 1.949, 1.946, 1.947, 1.947, 1.927], "bader_charge_e": [1.22, 1.26, 1.27, 1.27, 1.27, 1.29]}, "spacings_between_them_A": [2.491, 2.548, 2.542, 2.545, 2.552], "their_changes_from_the_crystal's_percent": [-4.2, -2.0, -2.2, -2.1, -1.8], "each_face's_anions_and_any_foreign_ones_inside": {"top": ["1 NH2 on 2 cations at 2.06 Å, -0.55 e", "4 O on 4 cations at 1.99 Å, -1.26 e"], "bottom": ["3 O on 3 cations at 1.87 Å, -1.23 e", "1 OH on 3 cations at 2.03 Å, -0.64 e"]}, "cell_A": [[6.461, 0.0, 0.0], [3.231, 5.596, 0.0], [0.0, 0.0, 30.7]], "fractional_positions": {"H": "0.6366 0.2320 0.7718; 0.4929 0.5193 0.7668; 0.3337 0.8353 0.2282", "N": "0.5700 0.3651 0.7492", "Zn": "0.3645 0.3306 0.7018; 0.8097 0.3308 0.7018; 0.3259 0.8528 0.6814; 0.8455 0.8142 0.6780; 0.1556 0.1920 0.6153; 0.6669 0.6586 0.6079; 0.1787 0.6583 0.6079; 0.6685 0.1665 0.6073; 0.3296 0.8436 0.5287; 0.8348 0.8333 0.5269; 0.3351 0.3323 0.5254; 0.8351 0.3325 0.5254; 0.1676 0.6681 0.4450; 0.6667 0.6682 0.4450; 0.1663 0.1699 0.4430; 0.6678 0.1669 0.4422; 0.3343 0.8338 0.3630; 0.8347 0.8331 0.3607; 0.8332 0.3353 0.3600; 0.3342 0.3353 0.3599; 0.1598 0.1830 0.2784; 0.6834 0.6603 0.2781; 0.1589 0.6602 0.2781; 0.6680 0.1669 0.2765", "O": "0.1553 0.1941 0.6858; 0.6654 0.6571 0.6776; 0.1825 0.6568 0.6776; 0.6782 0.1484 0.6716; 0.3262 0.8515 0.5992; 0.8401 0.8238 0.5953; 0.3349 0.3298 0.5923; 0.8385 0.3301 0.5923; 0.1699 0.6704 0.5130; 0.6625 0.6705 0.5130; 0.6689 0.1648 0.5106; 0.1669 0.1687 0.5100; 0.3341 0.8343 0.4294; 0.8357 0.8310 0.4289; 0.8326 0.3373 0.4284; 0.3327 0.3373 0.4284; 0.6682 0.1663 0.3474; 0.1693 0.1640 0.3457; 0.6632 0.6704 0.3452; 0.1688 0.6704 0.3452; 0.3373 0.3326 0.2660; 0.8328 0.3327 0.2660; 0.8327 0.8372 0.2649; 0.3341 0.8344 0.2597"}}, "notes_on_the_results": {"doubts": ["The gap of the film is closed in r²SCAN+rVV10, so electrons may have moved between its faces or into empty states. Its k-mesh is then too coarse, so its energies and the vacuum's step are unsure, and no band edge is given.", "By formal charges, the crystal's polarisation and any moved ions leave over 11 μC/cm² on each face. So its energy and stress include those of the field and the changed polarisation throughout it, and aren't its faces' own.", "The bare film that its change counts from is only metastable, 0.14 J/m² over one that has left the phase, in r²SCAN+rVV10."]}, "run_times": ["a crystal's r²SCAN+rVV10 relaxation in VASP, with steps from PET-MAD, 4 runs (2 to 4 atoms): 198 to 322 s each on 8 vCPUs (AMD EPYC).", "a search of the faces with the learned potential PET-MAD, 5 runs (12 to 52 atoms): 183 to 314 s each on 16 vCPUs (AMD EPYC, Intel Xeon).", "a film's r²SCAN+rVV10 relaxation in VASP, with steps from PET-MAD, 5 runs (52 atoms): 1,817 to 3,284 s each on 32 vCPUs (AMD EPYC, Intel Xeon).", "relaxations with the learned potential PET-MAD, 2 runs (12 to 52 atoms): 30 s each on 8 vCPUs (AMD EPYC).", "a film's single points in VASP, in r²SCAN+rVV10, r²SCAN, PBEsol and the LDA, with Bader's charges by critic2 (52 atoms): 5,021 s on 32 vCPUs (AMD EPYC).", "a film's r²SCAN+rVV10 single point in VASP, as a triplet (52 atoms): 1,223 s on 32 vCPUs (AMD EPYC).", "a crystal's single points in VASP, in r²SCAN+rVV10, r²SCAN, PBEsol and the LDA, with Bader's charges by critic2 (16 atoms): 358 s on 16 vCPUs (Intel Xeon).", "a crystal's single points in VASP, in r²SCAN+rVV10, r²SCAN, PBEsol and the LDA, with Bader's charges by critic2, 2 runs (4 atoms): 164 to 258 s each on 8 vCPUs (AMD EPYC).", "a film's r²SCAN+rVV10 relaxation in VASP, with steps from PET-MAD, 10 runs (12 atoms): 324 to 2,549 s each on 8 vCPUs (AMD EPYC, Intel Xeon).", "a film's single points in VASP, in r²SCAN+rVV10, r²SCAN, PBEsol and the LDA, with Bader's charges by critic2 (12 atoms): 905 s on 8 vCPUs (AMD EPYC).", "a film's r²SCAN+rVV10 single point in VASP, as a triplet (12 atoms): 965 s on 8 vCPUs (AMD EPYC).", "a crystal's r²SCAN+rVV10 relaxation in VASP, with steps from PET-MAD (8 atoms): 727 s on 16 vCPUs (AMD EPYC).", "a molecule's r²SCAN+rVV10 relaxation in VASP, and its single points in the other functionals (4 atoms): 344 s on 16 vCPUs (Intel Xeon).", "a crystal's one-shot HSE06 single point in VASP, after one in r²SCAN+rVV10 (4 atoms): 370 s on 8 vCPUs (AMD EPYC).", "a crystal's one-shot HSE06 single point in VASP, after one in r²SCAN+rVV10 (16 atoms): 521 s on 16 vCPUs (AMD EPYC)."]}